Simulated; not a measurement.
{"formula": "BaRh2Ge4S6", "space_group": "Pbca", "property": "spin–orbit splittings at the band edges", "method": {"name": "r²SCAN with spin–orbit coupling", "program": "dft", "known_error": "In our tests on 11 semiconductors with no atom heavier than tellurium, r²SCAN's split-off energies were typically 5% under the measured ones (in Carrier and Wei, arXiv:cond-mat/0403409), while its gaps are usually too narrow, and its spin splittings have had only one test against measurement (Sakano et al., arXiv:1205.3005)."}, "notes": ["The bands, and so the gap, were made self-consistent with spin–orbit coupling, with no atom moved.", "The crystal has an inversion, which with time reversal keeps every level twofold, so no band's spins are split.", "Coordinates of k are in the reciprocal axes of the conventional cell.", "The remaining notes are on the crystal's structure and ground state.", "The gap in r²SCAN is typically 20 to 30% too narrow, by our tests."], "structure": {"cell": {"a": 5.93, "b": 29.333, "c": 5.989}, "sites": [["Ba", "4a", 0, 0, 0], ["Rh", "8c", 0.0126, 0.2005, 0.4953], ["Ge", "8c", 0.0815, 0.6234, 0.9187], ["Ge", "8c", 0.1101, 0.6841, 0.3799], ["S", "8c", 0.0041, 0.5516, 0.0044], ["S", "8c", 0.0119, 0.1135, 0.9625], ["S", "8c", 0.1258, 0.2233, 0.8813]], "relaxed_in": "r²SCAN", "starting_structure": "a measured one from the Crystallography Open Database"}, "values": {"r²SCAN_gap_without_the_coupling_eV": 1.59, "r²SCAN_gap_with_the_coupling_eV": 1.58, "valence_top_at": "near k = (0.4, 0, 0.4)", "conduction_bottom_at": "near k = (0.38, 0, 0.4)", "valence_spin_splitting_meV": 0, "valence_spin_splitting_coefficient_α_eV_Å": 0, "conduction_spin_splitting_meV": 0, "conduction_spin_splitting_coefficient_α_eV_Å": 0}, "ground_state": {"method": "r²SCAN", "program": "dft", "energy_above_hull_meV_per_atom": 13, "magnetic_order": "none"}, "notes_on_the_results": {"notes": ["Without the coupling, neither edge is a threefold level that lies clear of the other bands, so no split-off energy is given."]}, "run_times": {"this_property": ["r²SCAN+SOC single point with band energies (52 atoms, 18 k-points, with a search for the band edges over many further k-points): 1.8 min on 16 vCPUs (AMD EPYC)."]}}